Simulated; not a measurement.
{"formula": "C11H19Cl2NO3RuS2", "space_group": "P-1", "property": "electric field gradients and quadrupole couplings", "method": {"name": "r²SCAN+rVV10", "program": "dft", "known_error": "In our tests on 74 crystals, 83 quadrupole couplings of various elements lay typically 10% from the measured ones, and within 25% four times in five, though small ones can be far off."}, "notes": ["The gradients are for atoms at rest. Vzz is the tensor's principal value of largest size. A coupling is the size of eQVzz/h, for the isotope's tabulated quadrupole moment Q (Stone, IAEA, INDC(NDS)-0833, 2021). A site's number counts its element's sites in the structure's order.", "Our tests had no ²H, and no ¹⁴N in a molecule. Where water or a CH₃, NH₃ or NH₄ group turns, a measured coupling is an average, and can be far smaller."], "caution": "Some of these results are doubtful; see the notes after them.", "structure": {"cell": {"a": 8, "b": 8.135, "c": 14.222, "alpha": 84.23, "beta": 80.31, "gamma": 64.07}, "sites": [["N", "2i", 0.1237, 0.1786, 0.1069], ["H", "2i", 0.0677, 0.3054, 0.6202], ["H", "2i", 0.0806, 0.1342, 0.8438], ["H", "2i", 0.0821, 0.6694, 0.5402], ["H", "2i", 0.1015, 0.5716, 0.8942], ["H", "2i", 0.1234, 0.6252, 0.2837], ["H", "2i", 0.1386, 0.5865, 0.0645], ["H", "2i", 0.1485, 0.496, 0.3942], ["H", "2i", 0.1825, 0.9171, 0.4652], ["H", "2i", 0.2526, 0.6605, 0.6101], ["H", "2i", 0.2696, 0.4526, 0.5652], ["H", "2i", 0.3274, 0.8826, 0.9261], ["H", "2i", 0.3569, 0.048, 0.5966], ["H", "2i", 0.359, 0.789, 0.3722], ["H", "2i", 0.3828, 0.0944, 0.7128], ["H", "2i", 0.4266, 0.8311, 0.4791], ["H", "2i", 0.3923, 0.3693, 0.8737], ["H", "2i", 0.3992, 0.8748, 0.6909], ["H", "2i", 0.4171, 0.2893, 0.9961], ["H", "2i", 0.4286, 0.6266, 0.069], ["Ru", "2i", 0.1876, 0.1749, 0.2458], ["C", "2i", 0.0104, 0.6891, 0.937], ["C", "2i", 0.0298, 0.7, 0.0314], ["C", "2i", 0.0513, 0.5795, 0.3448], ["C", "2i", 0.0923, 0.1462, 0.9174], ["C", "2i", 0.1763, 0.5886, 0.5915], ["C", "2i", 0.2289, 0.0055, 0.9633], ["C", "2i", 0.2412, 0.0254, 0.0575], ["C", "2i", 0.324, 0.8836, 0.4291], ["C", "2i", 0.3815, 0.8867, 0.1115], ["C", "2i", 0.4257, 0.9903, 0.6598], ["C", "2i", 0.49, 0.2971, 0.9246], ["O", "2i", 0.173, 0.4402, 0.7642], ["O", "2i", 0.2801, 0.215, 0.4585], ["O", "2i", 0.3886, 0.9273, 0.1925], ["S", "2i", 0.038, 0.5599, 0.6991], ["S", "2i", 0.3279, 0.0923, 0.3773], ["Cl", "2i", 0.0095, 0.9772, 0.7017], ["Cl", "2i", 0.378, 0.332, 0.1778]], "relaxed_in": "r²SCAN+rVV10", "starting_structure": "a measured one from the Crystallography Open Database"}, "values": {"sites": {"N": {"Vzz_1e21_V_per_m2": -5.66, "asymmetry": 0.15, "isotope": "14N", "quadrupole_coupling_size_MHz": 2.8, "highest_NQR_line_MHz": 2.21}, "H1": {"Vzz_1e21_V_per_m2": 2.77, "asymmetry": 0.05, "isotope": "2H", "quadrupole_coupling_size_MHz": 0.192, "highest_NQR_line_MHz": 0.146}, "H2": {"Vzz_1e21_V_per_m2": 2.75, "asymmetry": 0.05, "isotope": "2H", "quadrupole_coupling_size_MHz": 0.19, "highest_NQR_line_MHz": 0.145}, "H3": {"Vzz_1e21_V_per_m2": 2.77, "asymmetry": 0.03, "isotope": "2H", "quadrupole_coupling_size_MHz": 0.191, "highest_NQR_line_MHz": 0.145}, "H4": {"Vzz_1e21_V_per_m2": 2.64, "asymmetry": 0.07, "isotope": "2H", "quadrupole_coupling_size_MHz": 0.182, "highest_NQR_line_MHz": 0.14}, "H5": {"Vzz_1e21_V_per_m2": 2.82, "asymmetry": 0.04, "isotope": "2H", "quadrupole_coupling_size_MHz": 0.195, "highest_NQR_line_MHz": 0.148}, "H6": {"Vzz_1e21_V_per_m2": 2.71, "asymmetry": 0.05, "isotope": "2H", "quadrupole_coupling_size_MHz": 0.187, "highest_NQR_line_MHz": 0.143}, "H7": {"Vzz_1e21_V_per_m2": 2.71, "asymmetry": 0.03, "isotope": "2H", "quadrupole_coupling_size_MHz": 0.187, "highest_NQR_line_MHz": 0.142}, "H8": {"Vzz_1e21_V_per_m2": 2.83, "asymmetry": 0.05, "isotope": "2H", "quadrupole_coupling_size_MHz": 0.195, "highest_NQR_line_MHz": 0.149}, "H9": {"Vzz_1e21_V_per_m2": 2.81, "asymmetry": 0.04, "isotope": "2H", "quadrupole_coupling_size_MHz": 0.194, "highest_NQR_line_MHz": 0.148}, "H10": {"Vzz_1e21_V_per_m2": 2.76, "asymmetry": 0.04, "isotope": "2H", "quadrupole_coupling_size_MHz": 0.191, "highest_NQR_line_MHz": 0.145}, "H11": {"Vzz_1e21_V_per_m2": 2.69, "asymmetry": 0.06, "isotope": "2H", "quadrupole_coupling_size_MHz": 0.186, "highest_NQR_line_MHz": 0.142}, "H12": {"Vzz_1e21_V_per_m2": 2.67, "asymmetry": 0.04, "isotope": "2H", "quadrupole_coupling_size_MHz": 0.185, "highest_NQR_line_MHz": 0.14}, "H13": {"Vzz_1e21_V_per_m2": 2.78, "asymmetry": 0.04, "isotope": "2H", "quadrupole_coupling_size_MHz": 0.192, "highest_NQR_line_MHz": 0.146}, "H14": {"Vzz_1e21_V_per_m2": 2.7, "asymmetry": 0.04, "isotope": "2H", "quadrupole_coupling_size_MHz": 0.187, "highest_NQR_line_MHz": 0.142}, "H15": {"Vzz_1e21_V_per_m2": 2.7, "asymmetry": 0.03, "isotope": "2H", "quadrupole_coupling_size_MHz": 0.187, "highest_NQR_line_MHz": 0.141}, "H16": {"Vzz_1e21_V_per_m2": 2.72, "asymmetry": 0.04, "isotope": "2H", "quadrupole_coupling_size_MHz": 0.188, "highest_NQR_line_MHz": 0.143}, "H17": {"Vzz_1e21_V_per_m2": 2.78, "asymmetry": 0.03, "isotope": "2H", "quadrupole_coupling_size_MHz": 0.192, "highest_NQR_line_MHz": 0.146}, "H18": {"Vzz_1e21_V_per_m2": 2.65, "asymmetry": 0.05, "isotope": "2H", "quadrupole_coupling_size_MHz": 0.183, "highest_NQR_line_MHz": 0.14}, "H19": {"Vzz_1e21_V_per_m2": 2.73, "asymmetry": 0.04, "isotope": "2H", "quadrupole_coupling_size_MHz": 0.189, "highest_NQR_line_MHz": 0.144}, "Ru": {"Vzz_1e21_V_per_m2": 6.42, "asymmetry": 0.92, "isotope": "101Ru", "quadrupole_coupling_size_MHz": 71.4, "highest_NQR_line_MHz": 19.1}, "C1": {"Vzz_1e21_V_per_m2": 3.27, "asymmetry": 0.96}, "C2": {"Vzz_1e21_V_per_m2": 3.59, "asymmetry": 0.09}, "C3": {"Vzz_1e21_V_per_m2": 2.5, "asymmetry": 0.06}, "C4": {"Vzz_1e21_V_per_m2": 4.0, "asymmetry": 0.1}, "C5": {"Vzz_1e21_V_per_m2": 2.23, "asymmetry": 0.14}, "C6": {"Vzz_1e21_V_per_m2": 3.68, "asymmetry": 0.2}, "C7": {"Vzz_1e21_V_per_m2": -2.16, "asymmetry": 0.59}, "C8": {"Vzz_1e21_V_per_m2": 2.22, "asymmetry": 0.08}, "C9": {"Vzz_1e21_V_per_m2": 4.5, "asymmetry": 0.54}, "C10": {"Vzz_1e21_V_per_m2": 2.56, "asymmetry": 0.08}, "C11": {"Vzz_1e21_V_per_m2": 1.09, "asymmetry": 0.93}, "O1": {"Vzz_1e21_V_per_m2": 15.1, "asymmetry": 0.08, "isotope": "17O", "quadrupole_coupling_size_MHz": 9.33, "highest_NQR_line_MHz": 2.79}, "O2": {"Vzz_1e21_V_per_m2": 15.3, "asymmetry": 0.13, "isotope": "17O", "quadrupole_coupling_size_MHz": 9.46, "highest_NQR_line_MHz": 2.83}, "O3": {"Vzz_1e21_V_per_m2": -13.7, "asymmetry": 0.11, "isotope": "17O", "quadrupole_coupling_size_MHz": 8.46, "highest_NQR_line_MHz": 2.53}, "S1": {"Vzz_1e21_V_per_m2": -11.3, "asymmetry": 0.42, "isotope": "33S", "quadrupole_coupling_size_MHz": 19.0, "highest_NQR_line_MHz": 9.78}, "S2": {"Vzz_1e21_V_per_m2": -11.7, "asymmetry": 0.47, "isotope": "33S", "quadrupole_coupling_size_MHz": 19.6, "highest_NQR_line_MHz": 10.1}, "Cl1": {"Vzz_1e21_V_per_m2": 17.4, "asymmetry": 0.09, "Vzz_axis": "towards a neighbouring Ru", "isotope": "35Cl", "quadrupole_coupling_size_MHz": 34.4, "highest_NQR_line_MHz": 17.2}, "Cl2": {"Vzz_1e21_V_per_m2": 16.2, "asymmetry": 0.02, "Vzz_axis": "towards a neighbouring Ru", "isotope": "35Cl", "quadrupole_coupling_size_MHz": 32.0, "highest_NQR_line_MHz": 16.0}}}, "ground_state": {"method": "r²SCAN+rVV10", "program": "dft", "energy_above_hull_meV_per_atom": 217, "magnetic_order": "none"}, "notes_on_the_results": {"notes": ["By Löwdin's projections, Cl1's p orbital along the axis of Vzz holds 1.66 electrons, and the two across it 1.96 each on average; Cl2's p orbital along the axis of Vzz holds 1.68 electrons, and the two across it 1.95 each on average. These counts move charge from anions to cations, so they compare only between sites with like neighbours, and to about 0.03 electron. In our tests such counts followed large changes of a gradient, but not always those of about 10%.", "Where the asymmetry is near 1, Vzz's sign and axis say little.", "The remaining notes are on the crystal's structure and ground state.", "In our tests on crystals of molecules, so narrow a gap in r²SCAN+rVV10 was typically 25 to 40% narrower than HSE06's."]}, "run_times": {"this_property": ["r²SCAN+rVV10 single point with electric field gradients (78 atoms, 60 k-points): 59 s on 16 vCPUs (Intel Xeon).", "r²SCAN+rVV10 single point (78 atoms, 60 k-points): 55 s on 16 vCPUs (AMD EPYC).", "Together these used 30 vCPU-minutes."]}}